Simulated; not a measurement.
{"formula": "SnSeS", "space_group": "P6_3mc", "property": "refractive index and optical absorption", "method": {"name": "r²SCAN+rVV10 by independent particles, moved to HSE06's gap, without excitons, local fields, phonons or spin–orbit coupling", "program": "dft", "known_error": "In our tests on 54 crystals with direct gaps over 1.2 eV, it missed the refractive index measured below the gap by 3% on average, while Abbe numbers were about a quarter too high, and absorption near the edge was often only half the measured."}, "notes": ["Local fields would lower the index and the absorption most for light polarised perpendicular to its layers. In our tests on four layered semiconductors, that index less the one within the layers was 0.2 to 0.6 too high, so a large birefringence may be half the real one, and a small one many times too small or of the wrong sign.", "The onsets share the error of HSE06's gap. In our tests on 150 semiconductors to which it gave 1 to 4 eV, HSE06 missed the measured gap by 0.3 eV on average, and was up to about 1 eV too narrow in ionic ones.", "The remaining notes are on the crystal's structure and ground state.", "With spin–orbit coupling a gap in r²SCAN+rVV10 is usually too narrow, so it needn't be nearer the real one than the gap without."], "caution": "Some of these results are doubtful; see the notes after them.", "structure": {"cell": {"a": 3.745, "c": 12.155}, "sites": [["Sn", "2b", "1/3", "2/3", 0], ["Se", "2a", 0, 0, 0.131], ["S", "2b", "1/3", "2/3", 0.3809]], "relaxed_in": "r²SCAN+rVV10", "starting_structure": "a calculated one from the Open Quantum Materials Database"}, "values": {"refractive_index_at_long_wavelengths": 2.86, "electronic_permittivity": 8.18, "refractive_index_at_589_nm": 3.31, "refractive_index_at_589_nm_by_polarisation": {"across c": 3.34, "along c": 3.26}, "birefringence_at_long_wavelengths": 0.102, "birefringence_at_589_nm": 0.075, "abbe_number": null, "onset_of_direct_absorption_at_1_per_μm_eV": 2.14, "onset_above_band_gap_eV": 0.69, "onset_of_direct_absorption_at_10_per_μm_eV": 2.51, "direct_absorption_at_589_nm_per_μm": 0.55, "efficiency_of_an_ideal_solar_cell_0.5_μm_thick_by_direct_absorption_percent": 13.6}, "ground_state": {"method": "r²SCAN+rVV10", "program": "dft", "energy_above_hull_meV_per_atom": 13, "magnetic_order": "none"}, "notes_on_the_results": {"notes": ["Every transition is moved up by 0.45 eV, which makes the least direct gap 1.80 eV, as in HSE06. The band gap in HSE06 is 1.45 eV, and without phonons nothing is absorbed between the two.", "The transition across r²SCAN+rVV10's least direct gap, at M, is forbidden or nearly so: its Kane energy 2|p|²/m is under 0.01 eV. The first transition at that point whose mean Kane energy is 1 eV or more lies 0.70 eV higher.", "Direct absorption that is under 1 per μm, but can still matter in a thick piece, begins at the least direct gap of 1.80 eV.", "Some polarisation reaches 1 per μm at 2.13 eV, and at 2.23 eV all of them do, a spread of 0.10 eV. By axis, it is first reached at 2.13 eV across c and 2.23 eV along c.", "Up to 9 eV, the mean ε₂, smoothed by 0.1 eV, has peaks of 5.9 at 3.3 eV, 14 at 4.7 eV and 13 at 5.8 eV.", "Light of 589 nm lies above the direct gap, so the index there is the real part of a complex one, which we haven't tested and which can change fast with the wavelength. The mean index rises by 0.3442 from 656 to 486 nm, for an Abbe number of 6.7, which doesn't count, since the crystal absorbs at or near those wavelengths.", "Sunlight (AM1.5G) offers 30.7 mA/cm² above the band gap of 1.45 eV, of which a film 500 nm thick on a mirror, with no reflection at its front, absorbs 13.0 by direct transitions. With only the radiative loss of a perfect absorber with that gap, a film's efficiency would be 13.6%. With so indirect a gap a real film also absorbs with a phonon's help, as silicon does, and could be far more efficient.", "Spin–orbit coupling, which is left out, narrows the band gap by 0.13 eV, but hardly changes the least direct one.", "The remaining notes are on the crystal's structure and ground state.", "The crystal's relaxation began in space group Cmc2_1 with 6 atoms in the primitive cell, and ended within 0.03 Å of the higher symmetry of space group P6_3mc.", "Another structure of this formula, one from OQMD in space group Pmn2_1, lies 8 meV per atom below the crystal.", "At its size, the gap in r²SCAN+rVV10 is typically 20 to 40% too narrow, by our tests, and can be under half the real one."]}, "run_times": {"this_property": ["HSE06 single point with band energies (6 atoms, 147 k-points, bands at 6 k-points): 24 s on 16 vCPUs (AMD EPYC).", "r²SCAN+rVV10 single point with independent-particle optics (6 atoms, 192 k-points, 64 bands, k·p interpolation between the k-points): 22 s on 4 vCPUs (AMD EPYC).", "r²SCAN+rVV10 single point with independent-particle optics (6 atoms, 192 k-points, 1 k-point for the optics, 10 empty bands): 12 s on 4 vCPUs (AMD EPYC).", "Together these used 8.7 vCPU-minutes."]}}